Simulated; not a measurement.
{"formula": "Gd2GaSbO7", "space_group": "Imma", "property": "refractive index and optical absorption", "method": {"name": "r²SCAN by independent particles, moved to HSE06's gap, without excitons, local fields, phonons or spin–orbit coupling", "program": "dft", "known_error": "We have no test on magnets, and in our tests on 54 other crystals with direct gaps over 1.2 eV, it missed the refractive index measured below the gap by 3% on average."}, "notes": ["In a magnet one shift for all transitions is crude, and those within an ion's own shell, which colour many such crystals, are missing. If p, d or f levels of Sb form a band edge, spin–orbit coupling mixes them, which can brighten a weak or forbidden transition, though not one that parity forbids, and can shrink the spread between polarisations. r²SCAN misplaces the f levels of Gd, so the transitions from or to them are unreliable.", "The remaining notes are on the crystal's structure and ground state.", "The gap in r²SCAN is typically 20 to 30% too narrow, by our tests.", "r²SCAN can choose the wrong magnetic order, or give one to a crystal that really has none."], "structure": {"cell": {"a": 7.212, "b": 7.331, "c": 10.262}, "sites": [["Gd", "4a", 0, 0, 0], ["Gd", "4c", 0.25, 0.25, 0.25], ["Ga", "4d", 0.25, 0.25, 0.75], ["Sb", "4b", 0, 0, 0.5], ["O", "4e", 0, 0.25, 0.1261], ["O", "4e", 0, 0.25, 0.4213], ["O", "4e", 0, 0.25, 0.8313], ["O", "16j", 0.2026, 0.0408, 0.6254]], "relaxed_in": "r²SCAN", "starting_structure": "a calculated one from the Materials Project"}, "values": {"refractive_index_at_long_wavelengths": 1.99, "electronic_permittivity": 3.98, "refractive_index_at_589_nm": 2.03, "refractive_index_at_589_nm_by_polarisation": {"along a": 2.05, "along b": 2.02, "along c": 2.03}, "birefringence_at_long_wavelengths": 0.027, "birefringence_at_589_nm": 0.029, "abbe_number": 40, "onset_of_direct_absorption_at_1_per_μm_eV": 4.56, "onset_above_band_gap_eV": 0.33, "onset_of_direct_absorption_at_10_per_μm_eV": 5.39, "direct_absorption_at_589_nm_per_μm": 0, "efficiency_of_an_ideal_solar_cell_0.5_μm_thick_by_direct_absorption_percent": 0.0}, "ground_state": {"method": "r²SCAN", "program": "dft", "energy_above_hull_meV_per_atom": 1, "magnetic_order": "antiferromagnetic"}, "notes_on_the_results": {"notes": ["Every transition is moved up by 0.94 eV, which makes the least direct gap 4.23 eV, as in HSE06. That is also its band gap.", "The transition across r²SCAN's least direct gap, at Γ, is forbidden or nearly so: its Kane energy 2|p|²/m is under 0.01 eV. The first transition at that point whose mean Kane energy is 1 eV or more lies 0.17 eV higher.", "Direct absorption that is under 1 per μm, but can still matter in a thick piece, begins at the least direct gap of 4.23 eV.", "Some polarisation reaches 1 per μm at 4.43 eV, and at 4.93 eV all of them do, a spread of 0.50 eV. By axis, it is first reached at 4.93 eV along a, 4.43 eV along b and 4.78 eV along c.", "Up to 11 eV, the mean ε₂, smoothed by 0.1 eV, has a peak of 5.1 at 8.5 eV.", "The onsets share the error of HSE06's gap. In our tests on crystals other than halides to which it gave 4 to 6 eV, HSE06 missed 14 measured band gaps by 0.4 eV on average, nearly always too narrow, and 28 edges of absorption by as much, either way."]}, "run_times": {"this_property": ["HSE06 single point with band energies (22 atoms, 3×3×3 k-mesh, bands at 6 k-points, spin-polarised): 49 s on 16 vCPUs (AMD EPYC 9R45).", "r²SCAN single point with independent-particle optics (22 atoms, 5×5×5 k-mesh, 215 bands, k·p interpolation between the k-points, spin-polarised): 5.8 min on 16 vCPUs (Intel Xeon).", "r²SCAN single point with independent-particle optics (22 atoms, 5×5×5 k-mesh, 1 k-point for the optics, 82 empty bands, spin-polarised): 56 s on 16 vCPUs (AMD EPYC).", "Together these used 2.0 vCPU-hours."]}}